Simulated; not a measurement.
{"series": "Permittivity and gap: perovskite SrZrO₃, as a (hkl) film at 0% biaxial strain", "what_changes": "the film's plane", "about": "These values are gathered from the members' own records, and the series may have further members that aren't given here. A pair of members is compared in the methods that have both. The methods disagree on it if two put it in opposite orders, each by more than any stated margin, and it's otherwise too close to tell if one is within that margin. Signs are counted likewise. A percentage is null where the mean size is within the margin. Agreement between methods doesn't show that they're right.", "quantities": [{"quantity": "1000 over the static permittivity normal to the film", "methods_and_checks": ["DFT in VASP at 0 K, in small ordered cells, from structures that the learned potential PET-MAD proposed. Each functional has its own relaxations. A ferroelectric cell's permittivity is that of one frozen domain. So a dopant or strain that makes it more polar can lower it here, and yet raise it at room temperature, by bringing the Curie point nearer. No such permittivity has a check against measurements. Of the checks against measurements that bear on such cells, r²SCAN+rVV10 passed 2 and missed 1, as the members' records say."], "members": [{"member": "(001)", "r²SCAN+rVV10": 29.8, "PBEsol": 27.9, "LDA": 31.3}, {"member": "(110)", "r²SCAN+rVV10": 28.5, "PBEsol": 25.8, "LDA": 29.2}, {"member": "(111)", "r²SCAN+rVV10": 28.1, "PBEsol": 25.7, "LDA": 29.0}], "agreement": {"margin": 0.4, "all methods": {"on_each_member's_sign": {"agree": 3, "disagree": 0}, "on_each_pair's_order": {"agree": 2, "disagree": 0, "too_close_to_tell": 1}}, "PBEsol against r²SCAN+rVV10": {"on_each_member's_sign": {"agree": 3, "disagree": 0}, "on_each_pair's_order": {"agree": 2, "disagree": 0, "too_close_to_tell": 1}, "mean_difference": -2.33, "mean_absolute_difference_as_percent_of_the_mean_size": 8.1, "mean_absolute_difference_in_changes_between_members_as_percent_of_their_mean_size": 47.1}, "LDA against r²SCAN+rVV10": {"on_each_member's_sign": {"agree": 3, "disagree": 0}, "on_each_pair's_order": {"agree": 2, "disagree": 0, "too_close_to_tell": 1}, "mean_difference": 1.03, "mean_absolute_difference_as_percent_of_the_mean_size": 3.6, "mean_absolute_difference_in_changes_between_members_as_percent_of_their_mean_size": 47.1}}}, {"quantity": "1000 over the mean static permittivity", "methods_and_checks": ["DFT in VASP at 0 K, in small ordered cells, from structures that the learned potential PET-MAD proposed. Each functional has its own relaxations. A ferroelectric cell's permittivity is that of one frozen domain. So a dopant or strain that makes it more polar can lower it here, and yet raise it at room temperature, by bringing the Curie point nearer. No such permittivity has a check against measurements. Of the checks against measurements that bear on such cells, r²SCAN+rVV10 passed 2 and missed 1, as the members' records say."], "members": [{"member": "(001)", "r²SCAN+rVV10": 28.9, "PBEsol": 26.7, "LDA": 29.9}, {"member": "(110)", "r²SCAN+rVV10": 29.0, "PBEsol": 26.5, "LDA": 29.9}, {"member": "(111)", "r²SCAN+rVV10": 29.0, "PBEsol": 26.6, "LDA": 29.8}], "agreement": {"margin": 0.4, "all methods": {"on_each_member's_sign": {"agree": 3, "disagree": 0}, "on_each_pair's_order": {"agree": 0, "disagree": 0, "too_close_to_tell": 3}}, "PBEsol against r²SCAN+rVV10": {"on_each_member's_sign": {"agree": 3, "disagree": 0}, "on_each_pair's_order": {"agree": 0, "disagree": 0, "too_close_to_tell": 3}, "mean_difference": -2.37, "mean_absolute_difference_as_percent_of_the_mean_size": 8.2, "mean_absolute_difference_in_changes_between_members_as_percent_of_their_mean_size": null}, "LDA against r²SCAN+rVV10": {"on_each_member's_sign": {"agree": 3, "disagree": 0}, "on_each_pair's_order": {"agree": 0, "disagree": 0, "too_close_to_tell": 3}, "mean_difference": 0.9, "mean_absolute_difference_as_percent_of_the_mean_size": 3.1, "mean_absolute_difference_in_changes_between_members_as_percent_of_their_mean_size": null}}}, {"quantity": "the permittivity between fields of ±1 MV/cm normal to the film", "methods_and_checks": ["DFT in VASP at 0 K, in small ordered cells, from structures that the learned potential PET-MAD proposed. Each functional has its own relaxations. For such cells it has no check against measurements."], "members": [{"member": "(001)", "r²SCAN+rVV10": 33.7, "PBEsol": 36.0, "LDA": 32.0}, {"member": "(110)", "r²SCAN+rVV10": 35.2, "PBEsol": 38.5, "LDA": 34.2}, {"member": "(111)", "r²SCAN+rVV10": 35.9, "PBEsol": 38.8, "LDA": 33.4}], "agreement": {"margin": 1.0, "all methods": {"on_each_member's_sign": {"agree": 3, "disagree": 0}, "on_each_pair's_order": {"agree": 2, "disagree": 0, "too_close_to_tell": 1}}, "PBEsol against r²SCAN+rVV10": {"on_each_member's_sign": {"agree": 3, "disagree": 0}, "on_each_pair's_order": {"agree": 2, "disagree": 0, "too_close_to_tell": 1}, "mean_difference": 2.83, "mean_absolute_difference_as_percent_of_the_mean_size": 8.1, "mean_absolute_difference_in_changes_between_members_as_percent_of_their_mean_size": 45.5}, "LDA against r²SCAN+rVV10": {"on_each_member's_sign": {"agree": 3, "disagree": 0}, "on_each_pair's_order": {"agree": 2, "disagree": 0, "too_close_to_tell": 1}, "mean_difference": -1.73, "mean_absolute_difference_as_percent_of_the_mean_size": 5.0, "mean_absolute_difference_in_changes_between_members_as_percent_of_their_mean_size": 68.2}}}, {"quantity": "the gap, in eV", "methods_and_checks": ["DFT in VASP at 0 K, in small ordered cells, from structures that the learned potential PET-MAD proposed. Each functional has its own relaxations, but for the hybrids and any G₀W₀, which are on the r²SCAN+rVV10 structures. Of the checks against measurements that bear on such cells, HSE06 passed 1 and missed none, as the members' records say."], "members": [{"member": "(001)", "r²SCAN+rVV10": 4.29, "PBEsol": 3.76, "LDA": 3.8, "HSE06": 5.35, "dielectric-dependent hybrid": 5.77}, {"member": "(110)", "r²SCAN+rVV10": 4.29, "PBEsol": 3.75, "LDA": 3.79, "HSE06": 5.35, "dielectric-dependent hybrid": 5.77}, {"member": "(111)", "r²SCAN+rVV10": 4.29, "PBEsol": 3.75, "LDA": 3.79, "HSE06": 5.35, "dielectric-dependent hybrid": 5.77}], "agreement": {"margin": 0.02, "all methods": {"on_each_member's_sign": {"agree": 3, "disagree": 0}, "on_each_pair's_order": {"agree": 0, "disagree": 0, "too_close_to_tell": 3}}, "PBEsol against r²SCAN+rVV10": {"on_each_member's_sign": {"agree": 3, "disagree": 0}, "on_each_pair's_order": {"agree": 0, "disagree": 0, "too_close_to_tell": 3}, "mean_difference": -0.537, "mean_absolute_difference_as_percent_of_the_mean_size": 12.5, "mean_absolute_difference_in_changes_between_members_as_percent_of_their_mean_size": null}, "LDA against r²SCAN+rVV10": {"on_each_member's_sign": {"agree": 3, "disagree": 0}, "on_each_pair's_order": {"agree": 0, "disagree": 0, "too_close_to_tell": 3}, "mean_difference": -0.497, "mean_absolute_difference_as_percent_of_the_mean_size": 11.6, "mean_absolute_difference_in_changes_between_members_as_percent_of_their_mean_size": null}, "HSE06 against r²SCAN+rVV10": {"on_each_member's_sign": {"agree": 3, "disagree": 0}, "on_each_pair's_order": {"agree": 0, "disagree": 0, "too_close_to_tell": 3}, "mean_difference": 1.06, "mean_absolute_difference_as_percent_of_the_mean_size": 24.7, "mean_absolute_difference_in_changes_between_members_as_percent_of_their_mean_size": null}, "dielectric-dependent hybrid against r²SCAN+rVV10": {"on_each_member's_sign": {"agree": 3, "disagree": 0}, "on_each_pair's_order": {"agree": 0, "disagree": 0, "too_close_to_tell": 3}, "mean_difference": 1.48, "mean_absolute_difference_as_percent_of_the_mean_size": 34.5, "mean_absolute_difference_in_changes_between_members_as_percent_of_their_mean_size": null}}}]}